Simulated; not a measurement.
{"formula": "Ir2ZnSn2", "space_group": "Immm", "property": "Bader charges", "method": {"name": "r²SCAN, with Bader's analysis of the density", "program": "our DFT code", "known_error": "In our tests on over 100 crystals, our DFT code's and VASP's mean charges of an element differed by 0.01 e in the median, and by about 0.3 e at most, in perchlorates, where our DFT code's match a calculation with all the electrons."}, "notes": ["A Bader charge is not an oxidation state: in a salt it's usually smaller, and in an alloy it also counts how the atoms share the space.", "Our own script averages the atoms' charges, and gives any maximum of the density on a bond between two like atoms of a non-metal or metalloid to those atoms.", "Electrons between the atoms, as in an electride, count as an atom's unless the density has a maximum there.", "The values leave out spin–orbit coupling."], "structure": {"cell": {"a": 4.027, "b": 5.64, "c": 7.785}, "sites": [["Ir", "4g", 0, 0.2638, 0], ["Zn", "2b", 0, 0.5, 0.5], ["Sn", "4i", 0, 0, 0.3001]], "relaxed_in": "r²SCAN", "starting_structure": "a calculated one from the Alexandria database"}, "values": {"mean_charges_e": {"Ir": -1.05, "Zn": 0.48, "Sn": 0.81}, "mean_basin_volumes_Å3": {"Ir": 20.6, "Zn": 12.0, "Sn": 17.6}}, "ground_state": {"method": "r²SCAN", "program": "our DFT code", "energy_above_hull_meV_per_atom": 77, "magnetic_order": "none"}, "run_times": {"this_property": ["Our DFT code, r²SCAN single point with Bader charges (5 atoms, 1,152 k-points): 33 s on 4 vCPUs (Intel Xeon)."]}}